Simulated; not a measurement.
{"material": "amorphous B₀.₇Y₀.₃O₁.₅ on 4H-SiC", "family": "amorphous insulators on GaN and silicon carbide", "design": {"channel": "4H-SiC", "host": "B", "guest": "Y", "share": 0.3, "nitrogen": 0}, "what": "one periodic stack of amorphous B₀.₇Y₀.₃O₁.₅ and 4H-SiC(0001), with two interfaces", "formula": "Y13B31C120H24O78Si120", "method": "Quenched from the melt with the learned potential PET-MAD, and partly relaxed in r²SCAN with the channel's inner planes held. The barriers use this stack's line-up, HSE06 edges for the channel, and dielectric-dependent PBE0 edges for the vibrating glass. The channel is two mirrored halves, whose backs are capped with hydrogen and face each other across a gap.", "check_against_measurements": {"summary": "Barriers for holes were compared with 18 photoemission values from three groups, mostly of simple oxides on GaN. A change of insulator within one group's values was 0.63 eV off, against 1.03 eV for predicting no change, but among the metal oxides alone it was hardly better than predicting no change. Barriers for electrons failed the same check (1.6 eV off, no better than no change), and oxynitrides, the interface's own dipole and the other properties are unchecked.", "properties": {"barrier for holes": {"bar": "missed, with an error in a change of 0.63 eV, where 0.5 was allowed and predicting no change gives 1.03", "least_change_taken_as_resolved": "0.65 eV"}}, "failed": {"barrier for electrons": "an error in a change of 1.63 eV, against a bar of 0.50 and 1.60 for predicting no change"}}, "known_limit": "Against 12 measured cases on GaN and SiC, ten of this method's conduction edges were within about 0.8 eV, as often high as low. MgO's was about 3 eV too low, and that of an oxide of Al and Ti 1.5 eV too high. So a change in the barrier for electrons between insulators was no better than predicting none.", "caveats": ["By our own rule, a cell is partly crystallised if its cations' strongest Bragg peak is over half a perfect crystal's. Glassy ones have 0.15 to 0.4 of it, and some lie between.", "The hybrid's gaps of these glasses can miss those of real films by about 2 eV either way. Silica's is 9.9 eV against a measured 8.9 (Afanas'ev and Stesmans, 2000), and MgO's barriers on GaN are 2.3 eV for holes and 0.1 for electrons, against a measured 1.2 and 2.8 (Supardan and colleagues, 2019)."], "quench_ps": 13.8, "partly_crystallised": false, "strongest_bragg_peak_of_the_cations": 0.168, "barriers_ev": {"electrons": 1.307, "holes": 3.658}, "r2scan_gap_at_one_k_point_ev": 2.838, "largest_force_left_ev_angstrom": 0.045, "structure_from_learned_potential": {"lattice_angstrom": [[9.228, 5.328, 0.0], [-9.228, 5.328, 0.0], [0.0, 0.0, 46.704]], "sites_fractional": [["Si", 0.0047, 0.5072, 0.5853], ["Si", 0.1657, 0.83, 0.5863], ["Si", 0.9949, 0.9945, 0.5859], ["Si", 0.1731, 0.3431, 0.5876], ["Si", 0.3372, 0.6687, 0.5879], ["Si", 0.3338, 0.1672, 0.5893], ["Si", 0.5022, 0.5009, 0.5871], ["Si", 0.6716, 0.8336, 0.5841], ["Si", 0.5028, 0.0042, 0.589], ["Si", 0.6708, 0.3345, 0.5888], ["Si", 0.8324, 0.6703, 0.5857], ["Si", 0.8369, 0.1697, 0.588], ["C", 0.1713, 0.6691, 0.5724], ["C", 0.3333, 0.0002, 0.5751], ["C", 0.1655, 0.1674, 0.5755], ["C", 0.337, 0.5032, 0.5728], ["C", 0.5034, 0.8371, 0.5743], ["C", 0.5012, 0.3317, 0.5746], ["C", 0.6666, 0.6656, 0.5717], ["C", 0.836, 0.0039, 0.5721], ["C", 0.6693, 0.1683, 0.574], ["C", 0.8346, 0.503, 0.5739], ["C", 0.0019, 0.8338, 0.5723], ["C", 0.0029, 0.338, 0.5742], ["Si", 0.1677, 0.667, 0.5325], ["Si", 0.3336, 0.0004, 0.5337], ["Si", 0.1667, 0.1669, 0.5337], ["Si", 0.3339, 0.5006, 0.533], ["Si", 0.5003, 0.8342, 0.5334], ["Si", 0.5, 0.3325, 0.5338], ["Si", 0.6661, 0.6659, 0.5322], ["Si", 0.8338, 0.0012, 0.5324], ["Si", 0.6669, 0.1667, 0.5336], ["Si", 0.8329, 0.5002, 0.5331], ["Si", 0.0004, 0.8334, 0.5324], ["Si", 0.0004, 0.334, 0.5333], ["C", 0.1667, 0.5, 0.5195], ["C", 0.3333, 0.8333, 0.5195], ["C", 0.1667, 1.0, 0.5195], ["C", 0.3333, 0.3333, 0.5195], ["C", 0.5, 0.6667, 0.5195], ["C", 0.5, 0.1667, 0.5195], ["C", 0.6667, 0.5, 0.5195], ["C", 0.8333, 0.8333, 0.5195], ["C", 0.6667, 1.0, 0.5195], ["C", 0.8333, 0.3333, 0.5195], ["C", 0.0, 0.6667, 0.5195], ["C", 0.0, 0.1667, 0.5195], ["Si", 0.1667, 0.5, 0.4789], ["Si", 0.3333, 0.8333, 0.4789], ["Si", 0.1667, 1.0, 0.4789], ["Si", 0.3333, 0.3333, 0.4789], ["Si", 0.5, 0.6667, 0.4789], ["Si", 0.5, 0.1667, 0.4789], ["Si", 0.6667, 0.5, 0.4789], ["Si", 0.8333, 0.8333, 0.4789], ["Si", 0.6667, 1.0, 0.4789], ["Si", 0.8333, 0.3333, 0.4789], ["Si", 0.0, 0.6667, 0.4789], ["Si", 0.0, 0.1667, 0.4789], ["C", 0.1667, 0.6667, 0.4654], ["C", 0.3333, 0.0, 0.4654], ["C", 0.1667, 0.1667, 0.4654], ["C", 0.3333, 0.5, 0.4654], ["C", 0.5, 0.8333, 0.4654], ["C", 0.5, 0.3333, 0.4654], ["C", 0.6667, 0.6667, 0.4654], ["C", 0.8333, 0.0, 0.4654], ["C", 0.6667, 0.1667, 0.4654], ["C", 0.8333, 0.5, 0.4654], ["C", 0.0, 0.8333, 0.4654], ["C", 0.0, 0.3333, 0.4654], ["Si", 0.1667, 0.6667, 0.425], ["Si", 0.3333, 0.0, 0.425], ["Si", 0.1667, 0.1667, 0.425], ["Si", 0.3333, 0.5, 0.425], ["Si", 0.5, 0.8333, 0.425], ["Si", 0.5, 0.3333, 0.425], ["Si", 0.6667, 0.6667, 0.425], ["Si", 0.8333, 0.0, 0.425], ["Si", 0.6667, 0.1667, 0.425], ["Si", 0.8333, 0.5, 0.425], ["Si", 0.0, 0.8333, 0.425], ["Si", 0.0, 0.3333, 0.425], ["C", 1.0, 0.5, 0.4117], ["C", 0.1667, 0.8333, 0.4117], ["C", 0.0, 0.0, 0.4117], ["C", 0.1667, 0.3333, 0.4117], ["C", 0.3333, 0.6667, 0.4117], ["C", 0.3333, 0.1667, 0.4117], ["C", 0.5, 0.5, 0.4117], ["C", 0.6667, 0.8333, 0.4117], ["C", 0.5, 1.0, 0.4117], ["C", 0.6667, 0.3333, 0.4117], ["C", 0.8333, 0.6667, 0.4117], ["C", 0.8333, 0.1667, 0.4117], ["Si", 1.0, 0.5, 0.3711], ["Si", 0.1667, 0.8333, 0.3711], ["Si", 0.0, 0.0, 0.3711], ["Si", 0.1667, 0.3333, 0.3711], ["Si", 0.3333, 0.6667, 0.3711], ["Si", 0.3333, 0.1667, 0.3711], ["Si", 0.5, 0.5, 0.3711], ["Si", 0.6667, 0.8333, 0.3711], ["Si", 0.5, 1.0, 0.3711], ["Si", 0.6667, 0.3333, 0.3711], ["Si", 0.8333, 0.6667, 0.3711], ["Si", 0.8333, 0.1667, 0.3711], ["C", 0.1667, 0.6667, 0.3576], ["C", 0.3333, 0.0, 0.3576], ["C", 0.1667, 0.1667, 0.3576], ["C", 0.3333, 0.5, 0.3576], ["C", 0.5, 0.8333, 0.3576], ["C", 0.5, 0.3333, 0.3576], ["C", 0.6667, 0.6667, 0.3576], ["C", 0.8333, 0.0, 0.3576], ["C", 0.6667, 0.1667, 0.3576], ["C", 0.8333, 0.5, 0.3576], ["C", 0.0, 0.8333, 0.3576], ["C", 0.0, 0.3333, 0.3576], ["H", 0.1667, 0.6667, 0.3347], ["H", 0.3333, 0.0, 0.3347], ["H", 0.1667, 0.1667, 0.3347], ["H", 0.3333, 0.5, 0.3347], ["H", 0.5, 0.8333, 0.3347], ["H", 0.5, 0.3333, 0.3347], ["H", 0.6667, 0.6667, 0.3347], ["H", 0.8333, 0.0, 0.3347], ["H", 0.6667, 0.1667, 0.3347], ["H", 0.8333, 0.5, 0.3347], ["H", 0.0, 0.8333, 0.3347], ["H", 0.0, 0.3333, 0.3347], ["Si", 0.9986, 0.501, 0.9985], ["Si", 0.1655, 0.8382, 0.0001], ["Si", 0.9959, 0.0048, 0.0015], ["Si", 0.1662, 0.3369, 0.0003], ["Si", 0.3321, 0.6705, 0.9985], ["Si", 0.3335, 0.1721, 0.9977], ["Si", 0.5023, 0.5048, 0.9991], ["Si", 0.6718, 0.8399, 0.0006], ["Si", 0.5071, 0.0087, 0.9995], ["Si", 0.6662, 0.3322, 0.0004], ["Si", 0.8404, 0.6727, 0.9998], ["Si", 0.8297, 0.1716, 0.0022], ["C", 0.1657, 0.6705, 0.0124], ["C", 0.3348, 0.0038, 0.0116], ["C", 0.1669, 0.169, 0.0129], ["C", 0.3344, 0.505, 0.013], ["C", 0.5011, 0.8363, 0.012], ["C", 0.4994, 0.3358, 0.0126], ["C", 0.6714, 0.6712, 0.0126], ["C", 0.8328, 0.0056, 0.0151], ["C", 0.666, 0.1696, 0.016], ["C", 0.8332, 0.5031, 0.0127], ["C", 0.0015, 0.8392, 0.0142], ["C", 0.9999, 0.3366, 0.0139], ["Si", 0.1665, 0.6671, 0.0533], ["Si", 0.3338, 0.0011, 0.0531], ["Si", 0.1671, 0.1672, 0.0536], ["Si", 0.3335, 0.5012, 0.0534], ["Si", 0.5, 0.8337, 0.0533], ["Si", 0.4995, 0.3334, 0.0533], ["Si", 0.6676, 0.667, 0.0535], ["Si", 0.8332, 0.001, 0.0547], ["Si", 0.6664, 0.167, 0.0549], ["Si", 0.8333, 0.5004, 0.0534], ["Si", 0.0002, 0.8341, 0.0543], ["Si", 0.0, 0.3342, 0.054], ["C", 0.1667, 0.5, 0.0673], ["C", 0.3333, 0.8333, 0.0673], ["C", 0.1667, 1.0, 0.0673], ["C", 0.3333, 0.3333, 0.0673], ["C", 0.5, 0.6667, 0.0673], ["C", 0.5, 0.1667, 0.0673], ["C", 0.6667, 0.5, 0.0673], ["C", 0.8333, 0.8333, 0.0673], ["C", 0.6667, 1.0, 0.0673], ["C", 0.8333, 0.3333, 0.0673], ["C", 0.0, 0.6667, 0.0673], ["C", 0.0, 0.1667, 0.0673], ["Si", 0.1667, 0.5, 0.1078], ["Si", 0.3333, 0.8333, 0.1078], ["Si", 0.1667, 1.0, 0.1078], ["Si", 0.3333, 0.3333, 0.1078], ["Si", 0.5, 0.6667, 0.1078], ["Si", 0.5, 0.1667, 0.1078], ["Si", 0.6667, 0.5, 0.1078], ["Si", 0.8333, 0.8333, 0.1078], ["Si", 0.6667, 1.0, 0.1078], ["Si", 0.8333, 0.3333, 0.1078], ["Si", 0.0, 0.6667, 0.1078], ["Si", 0.0, 0.1667, 0.1078], ["C", 0.1667, 0.6667, 0.1213], ["C", 0.3333, 0.0, 0.1213], ["C", 0.1667, 0.1667, 0.1213], ["C", 0.3333, 0.5, 0.1213], ["C", 0.5, 0.8333, 0.1213], ["C", 0.5, 0.3333, 0.1213], ["C", 0.6667, 0.6667, 0.1213], ["C", 0.8333, 0.0, 0.1213], ["C", 0.6667, 0.1667, 0.1213], ["C", 0.8333, 0.5, 0.1213], ["C", 0.0, 0.8333, 0.1213], ["C", 0.0, 0.3333, 0.1213], ["Si", 0.1667, 0.6667, 0.1617], ["Si", 0.3333, 0.0, 0.1617], ["Si", 0.1667, 0.1667, 0.1617], ["Si", 0.3333, 0.5, 0.1617], ["Si", 0.5, 0.8333, 0.1617], ["Si", 0.5, 0.3333, 0.1617], ["Si", 0.6667, 0.6667, 0.1617], ["Si", 0.8333, 0.0, 0.1617], ["Si", 0.6667, 0.1667, 0.1617], ["Si", 0.8333, 0.5, 0.1617], ["Si", 0.0, 0.8333, 0.1617], ["Si", 0.0, 0.3333, 0.1617], ["C", 1.0, 0.5, 0.1751], ["C", 0.1667, 0.8333, 0.1751], ["C", 0.0, 0.0, 0.1751], ["C", 0.1667, 0.3333, 0.1751], ["C", 0.3333, 0.6667, 0.1751], ["C", 0.3333, 0.1667, 0.1751], ["C", 0.5, 0.5, 0.1751], ["C", 0.6667, 0.8333, 0.1751], ["C", 0.5, 1.0, 0.1751], ["C", 0.6667, 0.3333, 0.1751], ["C", 0.8333, 0.6667, 0.1751], ["C", 0.8333, 0.1667, 0.1751], ["Si", 1.0, 0.5, 0.2156], ["Si", 0.1667, 0.8333, 0.2156], ["Si", 0.0, 0.0, 0.2156], ["Si", 0.1667, 0.3333, 0.2156], ["Si", 0.3333, 0.6667, 0.2156], ["Si", 0.3333, 0.1667, 0.2156], ["Si", 0.5, 0.5, 0.2156], ["Si", 0.6667, 0.8333, 0.2156], ["Si", 0.5, 1.0, 0.2156], ["Si", 0.6667, 0.3333, 0.2156], ["Si", 0.8333, 0.6667, 0.2156], ["Si", 0.8333, 0.1667, 0.2156], ["C", 0.1667, 0.6667, 0.2291], ["C", 0.3333, 0.0, 0.2291], ["C", 0.1667, 0.1667, 0.2291], ["C", 0.3333, 0.5, 0.2291], ["C", 0.5, 0.8333, 0.2291], ["C", 0.5, 0.3333, 0.2291], ["C", 0.6667, 0.6667, 0.2291], ["C", 0.8333, 0.0, 0.2291], ["C", 0.6667, 0.1667, 0.2291], ["C", 0.8333, 0.5, 0.2291], ["C", 0.0, 0.8333, 0.2291], ["C", 0.0, 0.3333, 0.2291], ["H", 0.1667, 0.6667, 0.2521], ["H", 0.3333, 0.0, 0.2521], ["H", 0.1667, 0.1667, 0.2521], ["H", 0.3333, 0.5, 0.2521], ["H", 0.5, 0.8333, 0.2521], ["H", 0.5, 0.3333, 0.2521], ["H", 0.6667, 0.6667, 0.2521], ["H", 0.8333, 0.0, 0.2521], ["H", 0.6667, 0.1667, 0.2521], ["H", 0.8333, 0.5, 0.2521], ["H", 0.0, 0.8333, 0.2521], ["H", 0.0, 0.3333, 0.2521], ["O", 0.1429, 0.7988, 0.6216], ["B", 0.8087, 0.0463, 0.7197], ["O", 0.6927, 0.1877, 0.9257], ["O", 0.7023, 0.8586, 0.9659], ["O", 0.6946, 0.958, 0.7351], ["O", 0.3284, 0.0548, 0.8404], ["O", 0.6633, 0.1842, 0.8765], ["O", 0.6842, 0.3363, 0.6234], ["O", 0.1472, 0.1044, 0.6911], ["O", 0.4841, 0.6159, 0.8983], ["O", 0.4396, 0.1543, 0.7039], ["O", 0.3013, 0.0817, 0.7888], ["O", 0.6681, 0.1133, 0.8226], ["B", 0.3015, 0.656, 0.9348], ["Y", 0.4889, 0.9986, 0.854], ["B", 0.6653, 0.1733, 0.9561], ["O", 0.0856, 0.2882, 0.7806], ["O", 0.5076, 0.0145, 0.624], ["B", 0.4339, 0.8232, 0.7894], ["O", 0.4089, 0.0315, 0.7489], ["O", 0.1614, 0.3351, 0.9657], ["Y", 0.3483, 0.4213, 0.9324], ["O", 0.2095, 0.5216, 0.9243], ["O", 0.324, 0.1631, 0.6246], ["B", 0.8262, 0.8213, 0.6308], ["B", 0.2194, 0.5813, 0.7956], ["B", 0.6482, 0.5023, 0.6921], ["Y", 0.2625, 0.0639, 0.9236], ["O", 0.8338, 0.6992, 0.6202], ["O", 0.8391, 0.7618, 0.8856], ["O", 0.9348, 0.1812, 0.726], ["B", 0.4767, 0.3732, 0.8781], ["B", 0.3702, 0.0126, 0.7765], ["O", 0.7919, 0.6481, 0.8293], ["B", 0.0959, 0.3325, 0.8077], ["O", 0.5601, 0.7711, 0.6695], ["O", 0.832, 0.0356, 0.691], ["Y", 0.5124, 0.2107, 0.6582], ["O", 0.3351, 0.6669, 0.6222], ["B", 0.0709, 0.6688, 0.6346], ["O", 0.5786, 0.2758, 0.7467], ["B", 0.5987, 0.1448, 0.9034], ["O", 0.0174, 0.8382, 0.9234], ["B", 0.9486, 0.1812, 0.6946], ["O", 0.9667, 0.9932, 0.9662], ["O", 0.8049, 0.8163, 0.6612], ["Y", 0.1292, 0.1184, 0.763], ["B", 0.1115, 0.9723, 0.7047], ["O", 0.1441, 0.8431, 0.9639], ["B", 0.6667, 0.4122, 0.7371], ["O", 0.3835, 0.918, 0.7945], ["B", 0.846, 0.5806, 0.841], ["Y", 0.6678, 0.9899, 0.6498], ["O", 0.1393, 0.2017, 0.9158], ["B", 0.8904, 0.8303, 0.9097], ["O", 0.9037, 0.9693, 0.7837], ["O", 0.9579, 0.4471, 0.7095], ["O", 0.8319, 0.9037, 0.9234], ["O", 0.0959, 0.1251, 0.8682], ["B", 0.8294, 0.925, 0.8062], ["O", 0.9956, 0.4943, 0.9643], ["O", 0.9411, 0.6643, 0.7081], ["O", 0.6837, 0.1707, 0.6717], ["Y", 0.865, 0.3706, 0.659], ["B", 0.6635, 0.7327, 0.6708], ["O", 0.8549, 0.323, 0.8015], ["B", 0.9062, 0.5315, 0.7183], ["O", 0.8957, 0.5082, 0.8531], ["O", 0.5049, 0.5052, 0.6214], ["O", 0.1869, 0.357, 0.6225], ["O", 0.0131, 0.5333, 0.6211], ["O", 0.5386, 0.0405, 0.9652], ["B", 0.7436, 0.1848, 0.7991], ["O", 0.2559, 0.2729, 0.7296], ["O", 0.1095, 0.8767, 0.6841], ["Y", 0.9611, 0.3758, 0.7566], ["O", 0.02, 0.274, 0.6747], ["B", 0.0951, 0.1559, 0.8403], ["O", 0.9684, 0.9646, 0.6216], ["O", 0.5129, 0.8146, 0.8705], ["O", 0.317, 0.3341, 0.6779], ["O", 0.5353, 0.4488, 0.8564], ["Y", 0.3855, 0.5416, 0.652], ["B", 0.8328, 0.9202, 0.9525], ["Y", 0.9926, 0.3316, 0.9371], ["O", 0.6215, 0.4878, 0.721], ["O", 0.5025, 0.5091, 0.9649], ["O", 0.6975, 0.4273, 0.6776], ["O", 0.5621, 0.8654, 0.7763], ["B", 0.6602, 0.9845, 0.7619], ["O", 0.3254, 0.1744, 0.9625], ["B", 0.4722, 0.1571, 0.7311], ["O", 0.8786, 0.699, 0.9643], ["Y", 0.8625, 0.2908, 0.8513], ["O", 0.9821, 0.2558, 0.8885], ["O", 0.1412, 0.5732, 0.7729], ["Y", 0.1324, 0.1641, 0.646], ["B", 0.0691, 0.1963, 0.8911], ["O", 0.7285, 0.1246, 0.7715], ["O", 0.3299, 0.6834, 0.9636], ["O", 0.8152, 0.4779, 0.7432], ["B", 0.0307, 0.7315, 0.6853], ["O", 0.7564, 0.8906, 0.829], ["O", 0.4174, 0.3001, 0.9005], ["B", 0.269, 0.0817, 0.8186], ["O", 0.0363, 0.6461, 0.6634], ["O", 0.7043, 0.838, 0.6185], ["B", 0.0085, 0.7867, 0.9513], ["O", 0.6057, 0.5909, 0.6791], ["Y", 0.6522, 0.7008, 0.8599], ["B", 0.2534, 0.2496, 0.7017], ["O", 0.45, 0.0592, 0.9028], ["O", 0.0828, 0.953, 0.7322], ["O", 0.3605, 0.6903, 0.8014], ["O", 0.6677, 0.3027, 0.9663], ["O", 0.1681, 0.472, 0.8168], ["O", 0.1629, 0.1224, 0.8192], ["O", 0.8459, 0.1707, 0.6228], ["B", 0.4581, 0.729, 0.8949], ["O", 0.8085, 0.1737, 0.9671], ["O", 0.0294, 0.2321, 0.8308], ["O", 0.3855, 0.7633, 0.9153]]}, "structure_after_r2scan": {"lattice_angstrom": [[9.228, 5.328, 0.0], [-9.228, 5.328, 0.0], [0.0, 0.0, 46.704]], "sites_fractional": [["Si", 0.0022, 0.5031, 0.5846], ["Si", 0.1626, 0.8257, 0.5864], ["Si", 0.9922, 0.9903, 0.5859], ["Si", 0.1705, 0.3395, 0.5874], ["Si", 0.3352, 0.6656, 0.5879], ["Si", 0.3311, 0.1639, 0.5888], ["Si", 0.5006, 0.4981, 0.5871], ["Si", 0.6699, 0.8299, 0.5841], ["Si", 0.4997, 0.0013, 0.5883], ["Si", 0.6687, 0.3311, 0.5881], ["Si", 0.8307, 0.6664, 0.5851], ["Si", 0.8339, 0.1658, 0.5875], ["C", 0.1697, 0.6661, 0.5725], ["C", 0.3302, 0.9967, 0.575], ["C", 0.163, 0.1643, 0.5755], ["C", 0.3352, 0.5004, 0.573], ["C", 0.5017, 0.8343, 0.5745], ["C", 0.4994, 0.3292, 0.5746], ["C", 0.6646, 0.6625, 0.5716], ["C", 0.8338, 0.0005, 0.5723], ["C", 0.6671, 0.1653, 0.5737], ["C", 0.8327, 0.4996, 0.5735], ["C", 0.0004, 0.8309, 0.5723], ["C", 0.0007, 0.3343, 0.5741], ["Si", 0.1677, 0.6667, 0.5326], ["Si", 0.3328, 0.9995, 0.5336], ["Si", 0.1659, 0.1662, 0.5336], ["Si", 0.3337, 0.5002, 0.533], ["Si", 0.5002, 0.8336, 0.5334], ["Si", 0.4997, 0.3321, 0.5337], ["Si", 0.6657, 0.6653, 0.5321], ["Si", 0.8335, 0.0007, 0.5324], ["Si", 0.6665, 0.1661, 0.5334], ["Si", 0.8325, 0.4997, 0.5329], ["Si", 0.0003, 0.8331, 0.5324], ["Si", 0.0001, 0.3334, 0.5331], ["C", 0.1667, 0.5, 0.5195], ["C", 0.3333, 0.8333, 0.5195], ["C", 0.1667, 1.0, 0.5195], ["C", 0.3333, 0.3333, 0.5195], ["C", 0.5, 0.6667, 0.5195], ["C", 0.5, 0.1667, 0.5195], ["C", 0.6667, 0.5, 0.5195], ["C", 0.8333, 0.8333, 0.5195], ["C", 0.6667, 1.0, 0.5195], ["C", 0.8333, 0.3333, 0.5195], ["C", 0.0, 0.6667, 0.5195], ["C", 0.0, 0.1667, 0.5195], ["Si", 0.1667, 0.5, 0.4789], ["Si", 0.3333, 0.8333, 0.4789], ["Si", 0.1667, 1.0, 0.4789], ["Si", 0.3333, 0.3333, 0.4789], ["Si", 0.5, 0.6667, 0.4789], ["Si", 0.5, 0.1667, 0.4789], ["Si", 0.6667, 0.5, 0.4789], ["Si", 0.8333, 0.8333, 0.4789], ["Si", 0.6667, 1.0, 0.4789], ["Si", 0.8333, 0.3333, 0.4789], ["Si", 0.0, 0.6667, 0.4789], ["Si", 0.0, 0.1667, 0.4789], ["C", 0.1667, 0.6667, 0.4654], ["C", 0.3333, 0.0, 0.4654], ["C", 0.1667, 0.1667, 0.4654], ["C", 0.3333, 0.5, 0.4654], ["C", 0.5, 0.8333, 0.4654], ["C", 0.5, 0.3333, 0.4654], ["C", 0.6667, 0.6667, 0.4654], ["C", 0.8333, 0.0, 0.4654], ["C", 0.6667, 0.1667, 0.4654], ["C", 0.8333, 0.5, 0.4654], ["C", 0.0, 0.8333, 0.4654], ["C", 0.0, 0.3333, 0.4654], ["Si", 0.1667, 0.6667, 0.425], ["Si", 0.3333, 0.0, 0.425], ["Si", 0.1667, 0.1667, 0.425], ["Si", 0.3333, 0.5, 0.425], ["Si", 0.5, 0.8333, 0.425], ["Si", 0.5, 0.3333, 0.425], ["Si", 0.6667, 0.6667, 0.425], ["Si", 0.8333, 0.0, 0.425], ["Si", 0.6667, 0.1667, 0.425], ["Si", 0.8333, 0.5, 0.425], ["Si", 0.0, 0.8333, 0.425], ["Si", 0.0, 0.3333, 0.425], ["C", 1.0, 0.5, 0.4117], ["C", 0.1667, 0.8333, 0.4117], ["C", 0.0, 0.0, 0.4117], ["C", 0.1667, 0.3333, 0.4117], ["C", 0.3333, 0.6667, 0.4117], ["C", 0.3333, 0.1667, 0.4117], ["C", 0.5, 0.5, 0.4117], ["C", 0.6667, 0.8333, 0.4117], ["C", 0.5, 1.0, 0.4117], ["C", 0.6667, 0.3333, 0.4117], ["C", 0.8333, 0.6667, 0.4117], ["C", 0.8333, 0.1667, 0.4117], ["Si", 1.0, 0.5, 0.3711], ["Si", 0.1667, 0.8333, 0.3711], ["Si", 0.0, 0.0, 0.3711], ["Si", 0.1667, 0.3333, 0.3711], ["Si", 0.3333, 0.6667, 0.3711], ["Si", 0.3333, 0.1667, 0.3711], ["Si", 0.5, 0.5, 0.3711], ["Si", 0.6667, 0.8333, 0.3711], ["Si", 0.5, 1.0, 0.3711], ["Si", 0.6667, 0.3333, 0.3711], ["Si", 0.8333, 0.6667, 0.3711], ["Si", 0.8333, 0.1667, 0.3711], ["C", 0.1667, 0.6667, 0.3576], ["C", 0.3333, 0.0, 0.3576], ["C", 0.1667, 0.1667, 0.3576], ["C", 0.3333, 0.5, 0.3576], ["C", 0.5, 0.8333, 0.3576], ["C", 0.5, 0.3333, 0.3576], ["C", 0.6667, 0.6667, 0.3576], ["C", 0.8333, 0.0, 0.3576], ["C", 0.6667, 0.1667, 0.3576], ["C", 0.8333, 0.5, 0.3576], ["C", 0.0, 0.8333, 0.3576], ["C", 0.0, 0.3333, 0.3576], ["H", 0.1667, 0.6667, 0.3347], ["H", 0.3333, 0.0, 0.3347], ["H", 0.1667, 0.1667, 0.3347], ["H", 0.3333, 0.5, 0.3347], ["H", 0.5, 0.8333, 0.3347], ["H", 0.5, 0.3333, 0.3347], ["H", 0.6667, 0.6667, 0.3347], ["H", 0.8333, 0.0, 0.3347], ["H", 0.6667, 0.1667, 0.3347], ["H", 0.8333, 0.5, 0.3347], ["H", 0.0, 0.8333, 0.3347], ["H", 0.0, 0.3333, 0.3347], ["Si", 0.9986, 0.4986, 0.9986], ["Si", 0.1651, 0.835, 0.001], ["Si", 0.9948, 0.0008, 0.0014], ["Si", 0.1636, 0.3311, 0.0003], ["Si", 0.3313, 0.6671, 0.9984], ["Si", 0.3333, 0.1697, 0.9986], ["Si", 0.501, 0.5019, 0.9993], ["Si", 0.6708, 0.8366, 0.0004], ["Si", 0.5052, 0.0059, 0.9997], ["Si", 0.6657, 0.3304, 0.0005], ["Si", 0.8392, 0.6687, 0.0003], ["Si", 0.8286, 0.1683, 0.0022], ["C", 0.1658, 0.6679, 0.0125], ["C", 0.3341, 0.0014, 0.0119], ["C", 0.1657, 0.1653, 0.0131], ["C", 0.3322, 0.5013, 0.0126], ["C", 0.5003, 0.8339, 0.0117], ["C", 0.4996, 0.3342, 0.0128], ["C", 0.6702, 0.6685, 0.0125], ["C", 0.832, 0.003, 0.0148], ["C", 0.665, 0.1672, 0.0159], ["C", 0.8329, 0.5001, 0.0128], ["C", 0.0007, 0.8364, 0.0143], ["C", 0.9991, 0.3338, 0.0137], ["Si", 0.1664, 0.6664, 0.0534], ["Si", 0.3337, 0.0005, 0.0534], ["Si", 0.1666, 0.1663, 0.0538], ["Si", 0.3329, 0.5004, 0.0533], ["Si", 0.5001, 0.8333, 0.0532], ["Si", 0.4997, 0.3332, 0.0534], ["Si", 0.6673, 0.6666, 0.0535], ["Si", 0.8331, 0.0007, 0.0545], ["Si", 0.6662, 0.1666, 0.0549], ["Si", 0.8331, 0.4997, 0.0536], ["Si", 0.0001, 0.8338, 0.0544], ["Si", 0.9998, 0.3336, 0.0539], ["C", 0.1667, 0.5, 0.0673], ["C", 0.3333, 0.8333, 0.0673], ["C", 0.1667, 1.0, 0.0673], ["C", 0.3333, 0.3333, 0.0673], ["C", 0.5, 0.6667, 0.0673], ["C", 0.5, 0.1667, 0.0673], ["C", 0.6667, 0.5, 0.0673], ["C", 0.8333, 0.8333, 0.0673], ["C", 0.6667, 1.0, 0.0673], ["C", 0.8333, 0.3333, 0.0673], ["C", 0.0, 0.6667, 0.0673], ["C", 0.0, 0.1667, 0.0673], ["Si", 0.1667, 0.5, 0.1078], ["Si", 0.3333, 0.8333, 0.1078], ["Si", 0.1667, 1.0, 0.1078], ["Si", 0.3333, 0.3333, 0.1078], ["Si", 0.5, 0.6667, 0.1078], ["Si", 0.5, 0.1667, 0.1078], ["Si", 0.6667, 0.5, 0.1078], ["Si", 0.8333, 0.8333, 0.1078], ["Si", 0.6667, 1.0, 0.1078], ["Si", 0.8333, 0.3333, 0.1078], ["Si", 0.0, 0.6667, 0.1078], ["Si", 0.0, 0.1667, 0.1078], ["C", 0.1667, 0.6667, 0.1213], ["C", 0.3333, 0.0, 0.1213], ["C", 0.1667, 0.1667, 0.1213], ["C", 0.3333, 0.5, 0.1213], ["C", 0.5, 0.8333, 0.1213], ["C", 0.5, 0.3333, 0.1213], ["C", 0.6667, 0.6667, 0.1213], ["C", 0.8333, 0.0, 0.1213], ["C", 0.6667, 0.1667, 0.1213], ["C", 0.8333, 0.5, 0.1213], ["C", 0.0, 0.8333, 0.1213], ["C", 0.0, 0.3333, 0.1213], ["Si", 0.1667, 0.6667, 0.1617], ["Si", 0.3333, 0.0, 0.1617], ["Si", 0.1667, 0.1667, 0.1617], ["Si", 0.3333, 0.5, 0.1617], ["Si", 0.5, 0.8333, 0.1617], ["Si", 0.5, 0.3333, 0.1617], ["Si", 0.6667, 0.6667, 0.1617], ["Si", 0.8333, 0.0, 0.1617], ["Si", 0.6667, 0.1667, 0.1617], ["Si", 0.8333, 0.5, 0.1617], ["Si", 0.0, 0.8333, 0.1617], ["Si", 0.0, 0.3333, 0.1617], ["C", 1.0, 0.5, 0.1751], ["C", 0.1667, 0.8333, 0.1751], ["C", 0.0, 0.0, 0.1751], ["C", 0.1667, 0.3333, 0.1751], ["C", 0.3333, 0.6667, 0.1751], ["C", 0.3333, 0.1667, 0.1751], ["C", 0.5, 0.5, 0.1751], ["C", 0.6667, 0.8333, 0.1751], ["C", 0.5, 1.0, 0.1751], ["C", 0.6667, 0.3333, 0.1751], ["C", 0.8333, 0.6667, 0.1751], ["C", 0.8333, 0.1667, 0.1751], ["Si", 1.0, 0.5, 0.2156], ["Si", 0.1667, 0.8333, 0.2156], ["Si", 0.0, 0.0, 0.2156], ["Si", 0.1667, 0.3333, 0.2156], ["Si", 0.3333, 0.6667, 0.2156], ["Si", 0.3333, 0.1667, 0.2156], ["Si", 0.5, 0.5, 0.2156], ["Si", 0.6667, 0.8333, 0.2156], ["Si", 0.5, 1.0, 0.2156], ["Si", 0.6667, 0.3333, 0.2156], ["Si", 0.8333, 0.6667, 0.2156], ["Si", 0.8333, 0.1667, 0.2156], ["C", 0.1667, 0.6667, 0.2291], ["C", 0.3333, 0.0, 0.2291], ["C", 0.1667, 0.1667, 0.2291], ["C", 0.3333, 0.5, 0.2291], ["C", 0.5, 0.8333, 0.2291], ["C", 0.5, 0.3333, 0.2291], ["C", 0.6667, 0.6667, 0.2291], ["C", 0.8333, 0.0, 0.2291], ["C", 0.6667, 0.1667, 0.2291], ["C", 0.8333, 0.5, 0.2291], ["C", 0.0, 0.8333, 0.2291], ["C", 0.0, 0.3333, 0.2291], ["H", 0.1667, 0.6667, 0.2521], ["H", 0.3333, 0.0, 0.2521], ["H", 0.1667, 0.1667, 0.2521], ["H", 0.3333, 0.5, 0.2521], ["H", 0.5, 0.8333, 0.2521], ["H", 0.5, 0.3333, 0.2521], ["H", 0.6667, 0.6667, 0.2521], ["H", 0.8333, 0.0, 0.2521], ["H", 0.6667, 0.1667, 0.2521], ["H", 0.8333, 0.5, 0.2521], ["H", 0.0, 0.8333, 0.2521], ["H", 0.0, 0.3333, 0.2521], ["O", 0.1366, 0.7904, 0.6219], ["B", 0.8008, 0.0207, 0.7182], ["O", 0.6891, 0.1821, 0.9257], ["O", 0.701, 0.8519, 0.9655], ["O", 0.6934, 0.924, 0.7342], ["O", 0.3355, 0.0041, 0.8367], ["O", 0.6666, 0.1305, 0.8774], ["O", 0.6812, 0.3293, 0.6228], ["O", 0.139, 0.0893, 0.6905], ["O", 0.4835, 0.5653, 0.8972], ["O", 0.4249, 0.1262, 0.7009], ["O", 0.3054, 0.0447, 0.7861], ["O", 0.6626, 0.0514, 0.8238], ["B", 0.314, 0.6357, 0.9351], ["Y", 0.4864, 0.947, 0.8563], ["B", 0.664, 0.1716, 0.9562], ["O", 0.0682, 0.2466, 0.7796], ["O", 0.5016, 0.011, 0.6235], ["B", 0.4199, 0.7724, 0.7856], ["O", 0.4013, 0.9952, 0.7443], ["O", 0.1517, 0.3161, 0.9656], ["Y", 0.3456, 0.3834, 0.9342], ["O", 0.2179, 0.5015, 0.9249], ["O", 0.3199, 0.1584, 0.6242], ["B", 0.8219, 0.8107, 0.6308], ["B", 0.2063, 0.5372, 0.7952], ["B", 0.6372, 0.4836, 0.6926], ["Y", 0.2748, 0.0345, 0.9277], ["O", 0.8319, 0.6915, 0.6197], ["O", 0.8401, 0.7377, 0.886], ["O", 0.9205, 0.1589, 0.7248], ["B", 0.4932, 0.3327, 0.8819], ["B", 0.3605, 0.967, 0.7716], ["O", 0.8087, 0.5938, 0.8328], ["B", 0.0859, 0.2885, 0.8069], ["O", 0.5569, 0.7593, 0.669], ["O", 0.8208, 0.0176, 0.6893], ["Y", 0.5055, 0.198, 0.6559], ["O", 0.3337, 0.6627, 0.6224], ["B", 0.0619, 0.659, 0.6342], ["O", 0.5771, 0.2376, 0.743], ["B", 0.5985, 0.1109, 0.9037], ["O", 0.0179, 0.819, 0.9235], ["B", 0.9336, 0.1645, 0.6934], ["O", 0.9648, 0.9831, 0.966], ["O", 0.7991, 0.797, 0.6613], ["Y", 0.1347, 0.0933, 0.7628], ["B", 0.1013, 0.9559, 0.7034], ["O", 0.1457, 0.8389, 0.9645], ["B", 0.6565, 0.3799, 0.7357], ["O", 0.3572, 0.8571, 0.787], ["B", 0.8604, 0.5276, 0.8457], ["Y", 0.6558, 0.9766, 0.6484], ["O", 0.1552, 0.16, 0.9153], ["B", 0.8909, 0.8096, 0.91], ["O", 0.9135, 0.9282, 0.7833], ["O", 0.9597, 0.4334, 0.7117], ["O", 0.8301, 0.8815, 0.9233], ["O", 0.1073, 0.0907, 0.8676], ["B", 0.8298, 0.8687, 0.8041], ["O", 0.9985, 0.4915, 0.9642], ["O", 0.9301, 0.6436, 0.7085], ["O", 0.6778, 0.1583, 0.6713], ["Y", 0.855, 0.356, 0.6565], ["B", 0.6582, 0.7178, 0.671], ["O", 0.8414, 0.2722, 0.804], ["B", 0.9017, 0.5133, 0.7194], ["O", 0.9093, 0.4575, 0.8591], ["O", 0.5024, 0.5005, 0.6216], ["O", 0.1821, 0.3511, 0.6226], ["O", 0.0084, 0.5252, 0.6206], ["O", 0.5331, 0.0391, 0.9651], ["B", 0.7345, 0.1319, 0.8009], ["O", 0.2547, 0.2506, 0.7298], ["O", 0.0927, 0.8573, 0.6832], ["Y", 0.9403, 0.3396, 0.7571], ["O", 0.008, 0.2596, 0.6742], ["B", 0.1079, 0.1218, 0.8398], ["O", 0.9645, 0.9586, 0.6219], ["O", 0.5191, 0.7646, 0.8692], ["O", 0.3085, 0.3219, 0.6783], ["O", 0.5498, 0.3972, 0.859], ["Y", 0.3787, 0.5324, 0.6515], ["B", 0.8314, 0.9068, 0.9523], ["Y", 0.9935, 0.329, 0.9377], ["O", 0.6056, 0.4549, 0.7213], ["O", 0.4987, 0.5036, 0.965], ["O", 0.6878, 0.413, 0.677], ["O", 0.5534, 0.8204, 0.7743], ["B", 0.6537, 0.9425, 0.7612], ["O", 0.3283, 0.1729, 0.9633], ["B", 0.4642, 0.1237, 0.7273], ["O", 0.8787, 0.6909, 0.9649], ["Y", 0.8646, 0.2367, 0.853], ["O", 0.9948, 0.2189, 0.8899], ["O", 0.1198, 0.5319, 0.7743], ["Y", 0.1279, 0.1572, 0.6454], ["B", 0.0814, 0.1583, 0.8917], ["O", 0.7195, 0.0799, 0.7724], ["O", 0.3269, 0.6761, 0.9633], ["O", 0.8034, 0.4523, 0.7434], ["B", 0.0149, 0.7121, 0.6852], ["O", 0.7463, 0.8186, 0.8253], ["O", 0.4372, 0.2683, 0.9052], ["B", 0.2801, 0.0443, 0.8163], ["O", 0.0211, 0.6293, 0.663], ["O", 0.7019, 0.8304, 0.6187], ["B", 0.0083, 0.7761, 0.9519], ["O", 0.5988, 0.5797, 0.6817], ["Y", 0.6551, 0.6483, 0.8594], ["B", 0.2474, 0.2329, 0.7015], ["O", 0.4505, 0.0208, 0.9026], ["O", 0.0754, 0.934, 0.7311], ["O", 0.3511, 0.6411, 0.7986], ["O", 0.6678, 0.3015, 0.9662], ["O", 0.1594, 0.4275, 0.8163], ["O", 0.1845, 0.0994, 0.8187], ["O", 0.8382, 0.1637, 0.6226], ["B", 0.4675, 0.6841, 0.8943], ["O", 0.8056, 0.1706, 0.967], ["O", 0.0303, 0.186, 0.83], ["O", 0.4104, 0.7329, 0.9153]]}, "definitions": "The barrier for holes is the channel's valence edge less the insulator's, and that for electrons is the insulator's conduction edge less the channel's. By our own rule, the glass's valence edge passes over one filled level for every 20 anions, which in oxides usually puts it 0.2 to 0.7 eV under the highest, and with nitrogen can put it further. Its conduction edge passes over up to as many empty levels that are spread over fewer than ten atoms.", "run_times": ["r²SCAN and HSE06 on the channel's crystal (8 atoms): 8 s on 16 vCPUs (Intel Xeon).", "melt, quench and vibrations of the glass with PET-MAD, 6 runs (125 atoms): 1,434 to 1,742 s each on 4 vCPUs (Intel Xeon).", "r²SCAN relaxation of the glass in the DFT code, 6 runs (125 atoms): 213 to 490 s each on 16 vCPUs (AMD EPYC, Intel Xeon).", "levels of the glass in the DFT code, once with HSE06 and twice with dielectric-dependent PBE0, 6 runs (125 atoms): 249 to 910 s each on 16 vCPUs (AMD EPYC, Intel Xeon).", "melt and quench of the insulator on the channel with PET-MAD, 10 runs (290 atoms): 879 to 3,133 s each on 16 vCPUs (AMD EPYC, Intel Xeon).", "r²SCAN relaxation of the stack in the DFT code, 10 runs (386 atoms): 173 to 389 s each on 16 vCPUs (AMD EPYC, Intel Xeon)."]}